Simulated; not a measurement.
{"formula": "MgTiIrGa", "space_group": "F-43m", "property": "lattice thermal conductivity", "of": {"temperature_K": 600}, "method": {"name": "the phonons' Boltzmann equation with three-phonon, four-phonon and isotope scattering, and wave-like tunnelling between branches, on forces from r²SCAN", "program": "The DFT code, phono3py 4.13 and FourPhonon 1.3, with our own scripts for the force constants", "known_error": "In our test of r²SCAN near 300 K on 44 crystals that are bonded in three dimensions, it lay typically 13% above single crystals' measured values and 50% above polycrystals', and one in ten was off by a factor of 2."}, "notes": ["The crystal is taken as perfectly ordered, and any mixing of its elements on one kind of site, as in a solid solution, would usually lower the conductivity, and greatly if their masses differ widely.", "The conductivity is a mean over directions, for the perfect lattice as it is at 0 K, whether or not that survives to this temperature.", "The force constants were fitted to the forces in 84 randomly displaced supercells, with Born charges found by perturbation theory with r²SCAN.", "The strongest bonds set the cubic forces' share, which says little of a loosely held atom.", "The carriers' medians are weighted by the heat that each mode carries, and that of the free path needn't be the product of the other two. These medians follow whichever modes still carry the heat, so more scattering can raise them.", "Branches are counted from the lowest at each wavevector.", "The phonons' mesh has 3,375 wavevectors, and a listed mode's share of the heat is that of all its equivalent wavevectors together. The modes nearest Γ also stand for the longer waves that the mesh misses, so their shares, and those of the lowest frequencies, depend on the mesh.", "Tunnelling between branches is in the conductivity, and is left out of the shares of the heat and of the medians.", "Wavevectors q are in the reciprocal axes of the conventional cell.", "The values leave out spin–orbit coupling.", "The remaining notes are on the crystal's structure and ground state.", "In an intermetallic compound, boride, carbide or silicide of a transition metal, the gap in r²SCAN can be too wide as well as too narrow."], "values": {"conductivity_W_per_m_K": 4.1, "isotopically_pure_conductivity_W_per_m_K": 4.1, "conductivity_in_100_nm_grains_W_per_m_K": 3.4, "frequency_below_which_heat_is_carried_in_100_nm_grains_cm-1": {"50%": 79, "90%": 166}, "percent_of_heat_by_the_lowest_three_branches_in_100_nm_grains": 85, "lattice_thermal_diffusivity_mm2_per_s": 1.5, "isochoric_heat_capacity_MJ_per_m3_K": 2.71, "heat_carriers": {"median_free_path_nm": 12, "median_speed_km_per_s": 2.5, "median_lifetime_ps": 4.8, "percent_of_heat_capacity_that_carries_half_the_heat": 2.5}, "frequency_below_which_heat_is_carried_cm-1": {"50%": 73, "90%": 144}, "percent_of_heat_by_frequency_cm-1": {"0 to 25": 5, "25 to 50": 20, "50 to 75": 26, "75 to 100": 28, "100 to 125": 8, "125 to 150": 5, "150 to 175": 1, "175 to 200": 2, "200 to 225": 2, "over 225": 4}, "percent_of_heat_by_branch": {"1": 38, "2": 24, "3": 26, "4": 2, "5": 2, "6": 2, "7 to 12": 7}, "modes_that_carry_the_most_heat": [{"branch": 3, "at": "q = (1/5, 1/15, 1/15)", "equivalent_wavevectors": 24, "frequency_cm-1": 61, "speed_km_per_s": 4.9, "lifetime_ps": 8.9, "percent_of_heat": 3.5}, {"branch": 3, "at": "q = (2/15, 0, 0)", "equivalent_wavevectors": 6, "frequency_cm-1": 32, "speed_km_per_s": 4.4, "lifetime_ps": 31, "percent_of_heat": 3.3}, {"branch": 3, "at": "q = (1/15, 1/15, 1/15)", "equivalent_wavevectors": 8, "frequency_cm-1": 36, "speed_km_per_s": 5.6, "lifetime_ps": 11, "percent_of_heat": 2.6}, {"branch": 1, "at": "q = (1/5, 1/15, 1/15)", "equivalent_wavevectors": 24, "frequency_cm-1": 30, "speed_km_per_s": 3.4, "lifetime_ps": 13, "percent_of_heat": 2.5}, {"branch": 3, "at": "q = (2/15, 2/15, 0)", "equivalent_wavevectors": 12, "frequency_cm-1": 54, "speed_km_per_s": 5.0, "lifetime_ps": 8.6, "percent_of_heat": 1.9}, {"branch": 1, "at": "q = (1/15, 1/15, 1/15)", "equivalent_wavevectors": 8, "frequency_cm-1": 15, "speed_km_per_s": 2.4, "lifetime_ps": 40, "percent_of_heat": 1.8}, {"branch": 2, "at": "q = (1/15, 1/15, 1/15)", "equivalent_wavevectors": 8, "frequency_cm-1": 15, "speed_km_per_s": 2.4, "lifetime_ps": 40, "percent_of_heat": 1.8}, {"branch": 1, "at": "q = (4/15, 2/15, 0)", "equivalent_wavevectors": 24, "frequency_cm-1": 36, "speed_km_per_s": 3.8, "lifetime_ps": 7.6, "percent_of_heat": 1.6}], "heat_capacity_weighted_anharmonic_linewidth_percent_of_frequency": 2.3, "cubic_forces_at_classical_thermal_displacements_percent_of_harmonic": 18, "four_phonon_percent_of_heat_carrying_phonons_scattering": 9, "tunnelling_percent_of_conductivity": 6}, "structure": {"cell": {"a": 6.202}, "sites": [["Mg", "4a", 0, 0, 0], ["Ti", "4c", 0.25, 0.25, 0.25], ["Ir", "4b", 0.5, 0.5, 0.5], ["Ga", "4d", 0.75, 0.75, 0.75]], "relaxed_in": "r²SCAN", "starting_structure": "a calculated one from the Open Quantum Materials Database"}, "ground_state": {"method": "r²SCAN", "program": "dft", "energy_above_hull_meV_per_atom": 18, "magnetic_order": "none"}, "notes_on_the_results": {"notes": ["The conductivity would be 10% higher without four-phonon scattering, and 1% higher in the relaxation-time approximation.", "Our own correction for the longest sound waves, which phono3py's mesh samples poorly, gives 6% of the conductivity.", "The grains' walls are taken to scatter every phonon. The conductivity in grains includes 0.23 W/(m K) of tunnelling, which was calculated again with the walls' scattering added to the modes' widths.", "Tunnelling isn't calculated again for the mean values without four-phonon scattering and with one isotope of each element, but is held at 0.26 W/(m K).", "By the fitted force constants, the lowest optical mode at Γ is 154 cm⁻¹, with 44% of its kinetic energy on Ga, 39% on Ir and 13% on Mg; and the lowest mode of the waves that double the cell, at X, is 87 cm⁻¹, moving the atoms mostly across the wavevector, with 65% of its kinetic energy on Ir and 23% on Ga. A mode can be low because its atoms are heavy, so these shares needn't show which atom is held most loosely.", "A separate calculation of its harmonic spectrum, by frozen waves, found no imaginary mode at its own wavevectors."]}, "run_times": {"this_property": ["Drawing of randomly displaced supercells: 1 s on 4 vCPUs (AMD EPYC).", "r²SCAN single point, 84 runs: from 11 s (20 atoms, 16 k-points) to 36 s (32 atoms, 18 k-points) on 4 vCPUs (AMD EPYC), summing to 31 min.", "r²SCAN single point, 4 runs (32 atoms): from 13 s (24 k-points) to 22 s (36 k-points) on 16 vCPUs (AMD EPYC), summing to 66 s.", "r²SCAN DFPT permittivity and Born charges with their ground state (4 atoms, 7×7×7 k-mesh, further k-points of its own for the field's response): 14 s on 4 vCPUs (AMD EPYC).", "phono3py and FourPhonon, phonon Boltzmann transport with three-phonon scattering and randomly sampled four-phonon processes, after a fit of force constants to given forces (4 atoms, 3,375 three-phonon q-points): 68 s on 16 vCPUs (Intel Xeon).", "Together these used 2.7 vCPU-hours."]}}